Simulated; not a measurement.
{"formula": "CrSnSbO6", "space_group": "P-31c", "property": "band gap", "method": {"name": "HSE06, without phonons or spin–orbit coupling, but for the values that name the coupling", "program": "dft", "known_error": "In our tests on 44 magnetic insulators of 3d metals, HSE06 missed the measured gap, mostly an edge of absorption, by 0.7 eV on average, and was usually too wide."}, "notes": ["Whether the gap is direct is judged in the zone of the magnetic cell, which is twice as large as the crystal's primitive cell and folds its bands.", "Excitations within a partly filled d shell can absorb light far below this gap.", "That is with the moments along c, and is only an estimate, since a magnet's band edges may be other states in the two methods.", "The remaining notes are on the crystal's structure and ground state.", "r²SCAN+U can choose the wrong magnetic order, or give one to a crystal that really has none."], "structure": {"cell": {"a": 5.083, "c": 8.888}, "sites": [["Cr", "2c", "1/3", "2/3", 0.25], ["Sn", "2b", 0, 0, 0], ["Sb", "2d", "2/3", "1/3", 0.25], ["O", "12i", 0, 0.3425, 0.6302]], "relaxed_in": "r²SCAN+U (U = 1 eV on Cr)", "starting_structure": "a calculated one from the Alexandria database"}, "values": {"band_gap_eV": 2.87, "gap_type": "indirect", "least_direct_gap_eV": 3.13, "band_gap_with_spin_orbit_eV": 2.88, "sizes_of_the_largest_moments_within_atomic_spheres_μB": {"Cr": 2.45}}, "ground_state": {"method": "r²SCAN+U", "program": "dft", "energy_above_hull_meV_per_atom": 56, "band_gap_eV": 1.7, "band_gap_with_spin_orbit_eV": 1.71, "magnetic_order": "antiferromagnetic"}, "notes_on_the_results": {"notes": ["The gap with spin–orbit coupling is HSE06's, plus the 0.01 eV that the coupling adds to the gap in r²SCAN+U on this structure.", "The remaining notes are on the crystal's structure and ground state.", "The crystal lies 56 meV per atom above another structure of this formula, one from the Materials Project in space group P4_2nm."]}, "run_times": {"this_property": ["HSE06 single point with band energies (36 atoms, 16 k-points, bands at 5 k-points, spin-polarised): 1.8 min on 16 vCPUs (AMD EPYC)."]}}